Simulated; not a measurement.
{"material": "amorphous SiO₂/largely crystalline HfO₂ with an oxide layer of 50% Mg and 50% Sc", "family": "dipole layers between amorphous silica and largely crystalline hafnia", "design": {"dopant": "Sc", "codopant": "Mg", "share": 50}, "added_cations_1e14_per_cm2": {"Mg": 3.63, "Sc": 3.63}, "method": "Learned potentials made this structure. NEP89 quenched the two films, and PET-MAD relaxed them, and then, with every mass set to 25 u, melted the middle of the stack at 5000 K, held it at 3200 K for 4.5 ps, cooled it to 1400 K in 9 ps and then to 100 K, and relaxed it. r²SCAN at 500 eV (PAW, Γ point, dipole correction) then relaxed it for up to 12 steps, towards 0.12 eV/Å. Atoms tagged 0 stayed where the potentials put them, and those tagged 2 moved as one body. The undoped stacks' and crystalline oxides' values were calculated beforehand in the DFT code, with the same PAW files. A threshold shift is the vacuum step of a blank, which is the same stack with a layer of HfO₂, less this stack's.", "check_against_measurements": "This method missed its check: for six elements, differences between mean shifts were 0.32 V off, where 0.25 was allowed and predicting no change gives 0.44. That supports a large change's direction, and not its size. The other quantities are unchecked. Measured with Sc alone, in other stacks: −0.05 V for a whole film of its oxide, with fixed charge taken out (Adachi et al., ECS Transactions 11(4), 157, 2007).", "limits": "There is no silicon channel, gate metal or fixed charge, and the layer was put at the interface by hand. The potentials have no explicit long-range electrostatics. PET-MAD's energies favour large dipoles more than r²SCAN's do, so it probably exaggerates differences between layers. The slab's free faces can set its gap. The melt's height is fixed by an assumed volume for each oxide, which the added thickness mostly repeats.", "note": "This is one small glass. Its step scatters from glass to glass by 0.6 to 1.2 V, depending on the layer, so only the mean of many is a prediction. A state's shares are as the DFT code divides it among the atoms, and another division would give other shares.", "zero_of_the_shifts": "The blank only adds HfO₂ to HfO₂, which should shift nothing, yet its vacuum step lies 0.26 ± 0.05 V from that of the stack with no layer, for an unknown cause. So the zero of these shifts is unsure by about that much, and those from the blank were mostly more negative than the measured ones.", "threshold_shift_of_all_cells_V": {"mean": -0.277, "standard_error": 0.072, "cells": 128, "mean_from_the_stack_with_no_layer": -0.012}, "r2SCAN": {"vacuum_step_hafnia_less_silica_eV": -1.819, "slab_gap_eV": 4.006, "highest_filled_state_shares": {"O": 0.94, "Si": 0.04, "Hf": 0.0, "Mg": 0.01, "Sc": 0.01}, "lowest_empty_state_shares": {"O": 0.37, "Si": 0.0, "Hf": 0.35, "Mg": 0.01, "Sc": 0.27}, "threshold_shift_V": 0.821, "largest_force_left_eV_per_angstrom": 0.045, "dopants": {"Mg": {"effective_coordination_number": 4.86, "oxygen_bond_angstrom": 2.038, "share_of_its_oxygens_on_Si": 0.37, "share_of_its_oxygens_on_Hf": 0.68}, "Sc": {"effective_coordination_number": 4.56, "oxygen_bond_angstrom": 2.042, "share_of_its_oxygens_on_Si": 0.35, "share_of_its_oxygens_on_Hf": 0.71}}, "Si_O_Si_bridges": 43, "oxygens_on_one_Si": 10, "O_O_bonds": 0}, "structure_from_the_learned_potentials": {"cell_angstrom": [10.5, 10.5, 29.0], "elements": "O O Si Si Si Si O Si O O O Si O O O O O O O O Si Si Si Si O O O O O O O Si O O O O O O Si O Si O O O Si Si Si Si O O Si Si Si O O O Si O O O O O O Si Si Si O O O O O O Hf O O O Hf O Hf O O Hf Hf O Hf O O O O Hf O Hf Hf O O O O O O O O O O O O O O O O Hf O O Hf Hf O Hf O O O O Hf Hf Hf O Hf Hf Hf Hf O O O O O O Hf O O O O Hf Hf O O Hf O O Mg Mg Mg Sc O Mg Sc O O O O O O Sc Sc O", "tags": "010000111110011101010010010000100010011011011011111011111011000100110000112111222221222122211122112221212111111212222112121212211211222112112121111111111111111111", "positions_angstrom": [[1.488, 1.186, 7.241], [3.627, 1.481, 10.092], [5.208, 3.607, 6.585], [2.001, 6.512, 8.806], [0.108, 1.765, 7.935], [2.524, 10.424, 7.015], [8.889, 2.803, 11.359], [0.938, 9.685, 14.618], [4.52, 3.118, 11.9], [3.162, 7.546, 12.737], [10.07, 10.358, 15.124], [10.142, 4.735, 8.235], [2.964, 9.984, 8.534], [9.88, 8.787, 10.717], [4.799, 9.683, 10.538], [10.144, 0.945, 12.328], [0.076, 7.246, 5.441], [6.933, 6.907, 13.576], [6.92, 10.474, 6.453], [5.612, 8.908, 12.949], [5.449, 0.636, 6.787], [6.545, 5.991, 6.726], [4.204, 4.692, 11.965], [3.738, 6.014, 6.45], [5.057, 3.62, 8.201], [6.821, 3.837, 10.05], [7.717, 6.801, 5.971], [5.443, 2.107, 6.108], [2.614, 6.814, 5.617], [1.752, 9.341, 6.083], [2.425, 7.181, 10.182], [5.653, 4.68, 9.264], [9.348, 0.839, 7.426], [1.266, 7.563, 7.81], [7.337, 8.626, 11.159], [9.539, 5.99, 7.415], [3.376, 6.123, 8.035], [4.452, 8.016, 15.716], [8.235, 4.138, 10.729], [9.103, 8.836, 6.556], [5.292, 10.206, 11.989], [0.163, 1.706, 9.569], [10.342, 3.314, 7.455], [9.328, 5.46, 14.472], [8.373, 6.032, 13.319], [9.23, 7.217, 6.37], [3.438, 1.945, 11.621], [7.285, 8.412, 12.823], [4.849, 5.301, 10.552], [9.215, 4.62, 9.554], [9.727, 1.491, 10.874], [4.172, 0.146, 9.412], [2.303, 6.686, 11.74], [8.102, 5.095, 12.039], [0.679, 6.724, 11.915], [0.609, 8.9, 13.248], [10.348, 8.067, 12.112], [7.96, 9.428, 8.65], [1.974, 2.355, 11.909], [8.513, 0.477, 10.506], [6.523, 4.466, 6.159], [3.907, 4.44, 6.022], [3.986, 0.092, 6.268], [8.412, 9.394, 10.212], [1.427, 7.761, 6.193], [8.323, 10.082, 7.224], [4.599, 5.21, 13.504], [2.643, 5.092, 11.823], [5.176, 6.732, 6.26], [1.083, 5.178, 8.846], [6.45, 5.825, 8.377], [5.37, 0.556, 8.407], [9.578, 1.458, 16.127], [3.719, 5.682, 17.49], [7.416, 4.272, 21.736], [9.153, 0.265, 19.95], [7.57, 1.424, 19.356], [9.128, 5.502, 19.94], [7.417, 8.053, 23.115], [0.422, 6.806, 21.534], [3.917, 4.278, 21.746], [5.667, 5.389, 22.02], [3.915, 8.056, 23.121], [2.025, 5.825, 15.274], [5.667, 0.145, 22.028], [0.417, 4.277, 21.746], [9.166, 1.507, 23.508], [7.932, 1.859, 14.89], [2.166, 1.512, 23.515], [3.916, 2.808, 23.139], [5.667, 1.509, 23.506], [2.39, 4.274, 18.371], [7.399, 7.135, 19.344], [6.973, 3.144, 18.368], [2.167, 9.204, 23.552], [2.167, 3.957, 23.559], [5.452, 3.837, 16.191], [1.27, 7.77, 18.013], [9.163, 3.952, 23.557], [0.42, 9.531, 21.736], [3.909, 1.559, 21.552], [5.657, 0.711, 19.752], [2.165, 6.762, 23.499], [5.46, 0.435, 15.883], [7.415, 1.554, 21.55], [9.274, 2.752, 19.473], [0.468, 0.749, 17.613], [4.187, 3.297, 18.688], [8.003, 9.581, 13.624], [8.706, 4.331, 18.332], [7.988, 0.984, 17.408], [3.905, 6.807, 21.535], [5.077, 9.328, 17.192], [0.419, 8.054, 23.12], [5.669, 9.2, 23.547], [2.167, 0.15, 22.033], [7.417, 9.527, 21.729], [0.292, 5.182, 17.867], [1.714, 8.91, 15.825], [3.915, 9.531, 21.736], [2.709, 7.243, 16.522], [0.416, 2.807, 23.14], [3.77, 1.505, 19.386], [9.168, 6.757, 23.488], [0.29, 1.448, 19.493], [9.167, 5.388, 22.02], [2.166, 5.394, 22.024], [0.24, 6.738, 19.366], [6.427, 8.579, 18.378], [5.67, 3.954, 23.558], [1.962, 0.396, 14.333], [2.062, 0.161, 19.851], [5.665, 6.76, 23.486], [0.418, 1.559, 21.553], [7.417, 2.805, 23.136], [2.167, 5.724, 19.846], [3.627, 0.35, 17.706], [9.165, 9.198, 23.545], [1.886, 2.694, 19.466], [0.296, 4.521, 15.649], [9.168, 0.144, 22.029], [7.427, 5.798, 17.858], [7.415, 6.801, 21.532], [3.775, 4.312, 15.294], [2.106, 3.662, 16.5], [9.32, 3.486, 16.667], [4.76, 7.267, 13.752], [1.024, 1.821, 13.375], [3.928, 6.809, 19.524], [8.132, 0.922, 13.118], [9.218, 7.96, 19.27], [5.611, 4.654, 18.099], [3.867, 0.778, 14.619], [5.661, 5.866, 19.827], [3.622, 8.348, 18.21], [6.432, 0.796, 12.162], [3.58, 2.616, 14.456], [8.957, 7.469, 12.726], [3.969, 0.578, 12.544], [6.572, 2.107, 16.303], [1.89, 9.739, 17.976], [0.218, 2.747, 14.818]]}, "structure_after_r2SCAN": {"cell_angstrom": [10.5, 10.5, 29.0], "elements": "O O Si Si Si Si O Si O O O Si O O O O O O O O Si Si Si Si O O O O O O O Si O O O O O O Si O Si O O O Si Si Si Si O O Si Si Si O O O Si O O O O O O Si Si Si O O O O O O Hf O O O Hf O Hf O O Hf Hf O Hf O O O O Hf O Hf Hf O O O O O O O O O O O O O O O O Hf O O Hf Hf O Hf O O O O Hf Hf Hf O Hf Hf Hf Hf O O O O O O Hf O O O O Hf Hf O O Hf O O Mg Mg Mg Sc O Mg Sc O O O O O O Sc Sc O", "tags": "010000111110011101010010010000100010011011011011111011111011000100110000112111222221222122211122112221212111111212222112121212211211222112112121111111111111111111", "positions_angstrom": [[1.488, 1.186, 7.241], [3.635, 1.515, 10.05], [5.208, 3.607, 6.585], [2.001, 6.512, 8.806], [0.108, 1.765, 7.935], [2.524, 10.424, 7.015], [8.885, 2.812, 11.324], [0.566, 9.802, 14.486], [4.362, 3.155, 11.926], [2.941, 7.579, 12.757], [9.707, 10.546, 14.904], [10.142, 4.735, 8.235], [2.964, 9.984, 8.534], [9.758, 8.733, 10.662], [4.694, 9.696, 10.583], [10.109, 0.974, 12.354], [0.076, 7.246, 5.441], [6.68, 6.919, 13.435], [6.92, 10.474, 6.453], [5.431, 8.965, 12.941], [5.449, 0.636, 6.787], [6.545, 5.991, 6.726], [4.101, 4.737, 11.936], [3.738, 6.014, 6.45], [5.057, 3.62, 8.201], [6.792, 3.774, 10.007], [7.717, 6.801, 5.971], [5.443, 2.107, 6.108], [2.614, 6.814, 5.617], [1.752, 9.341, 6.083], [2.362, 7.226, 10.177], [5.653, 4.68, 9.264], [9.348, 0.839, 7.426], [1.266, 7.563, 7.81], [7.181, 8.65, 11.096], [9.539, 5.99, 7.415], [3.376, 6.123, 8.035], [4.013, 8.154, 15.654], [8.196, 4.11, 10.679], [9.103, 8.836, 6.556], [5.137, 10.291, 12.02], [0.124, 1.66, 9.56], [10.342, 3.314, 7.455], [8.94, 5.511, 14.458], [8.103, 6.046, 13.217], [9.23, 7.217, 6.37], [3.292, 1.999, 11.539], [7.068, 8.431, 12.738], [4.848, 5.302, 10.562], [9.182, 4.636, 9.533], [9.717, 1.48, 10.885], [4.172, 0.146, 9.412], [2.16, 6.71, 11.709], [7.939, 5.068, 11.965], [0.536, 6.684, 11.861], [0.348, 8.878, 13.201], [10.17, 8.004, 12.054], [7.96, 9.428, 8.65], [1.798, 2.366, 11.729], [8.462, 0.466, 10.582], [6.523, 4.466, 6.159], [3.907, 4.44, 6.022], [3.986, 0.092, 6.268], [8.32, 9.401, 10.211], [1.427, 7.761, 6.193], [8.323, 10.082, 7.224], [4.375, 5.272, 13.497], [2.547, 5.127, 11.727], [5.176, 6.732, 6.26], [1.083, 5.178, 8.846], [6.45, 5.825, 8.377], [5.37, 0.556, 8.407], [9.141, 1.558, 16.004], [3.208, 5.815, 17.429], [6.793, 4.392, 21.605], [8.56, 0.368, 19.822], [6.988, 1.516, 19.212], [8.516, 5.61, 19.802], [6.794, 8.173, 22.984], [-0.202, 6.926, 21.402], [3.293, 4.398, 21.614], [5.044, 5.509, 21.888], [3.292, 8.176, 22.989], [1.59, 5.923, 15.168], [5.044, 0.265, 21.896], [-0.207, 4.397, 21.614], [8.543, 1.627, 23.376], [7.536, 1.882, 14.751], [1.542, 1.632, 23.384], [3.293, 2.928, 23.008], [5.044, 1.629, 23.374], [1.876, 4.39, 18.302], [6.837, 7.203, 19.213], [6.414, 3.233, 18.22], [1.544, 9.324, 23.42], [1.543, 4.077, 23.427], [4.891, 3.859, 16.078], [0.788, 7.825, 17.922], [8.54, 4.072, 23.426], [-0.204, 9.651, 21.604], [3.286, 1.679, 21.421], [5.056, 0.805, 19.595], [1.542, 6.882, 23.367], [5.004, 0.604, 15.843], [6.792, 1.674, 21.419], [8.681, 2.862, 19.372], [-0.073, 0.836, 17.506], [3.637, 3.414, 18.646], [7.83, 9.532, 13.576], [8.138, 4.418, 18.197], [7.503, 1.089, 17.294], [3.281, 6.927, 21.403], [4.564, 9.482, 17.132], [-0.205, 8.174, 22.988], [5.045, 9.32, 23.416], [1.543, 0.27, 21.901], [6.793, 9.647, 21.597], [-0.27, 5.269, 17.751], [1.205, 9.03, 15.776], [3.292, 9.652, 21.604], [2.243, 7.369, 16.401], [-0.207, 2.927, 23.008], [3.171, 1.607, 19.256], [8.544, 6.877, 23.356], [-0.307, 1.552, 19.371], [8.543, 5.508, 21.888], [1.543, 5.514, 21.892], [-0.338, 6.833, 19.219], [5.88, 8.687, 18.309], [5.046, 4.074, 23.426], [1.672, 0.435, 14.226], [1.463, 0.266, 19.73], [5.042, 6.88, 23.354], [-0.205, 1.679, 21.421], [6.793, 2.925, 23.004], [1.579, 5.833, 19.745], [3.038, 0.49, 17.555], [8.542, 9.318, 23.414], [1.292, 2.796, 19.325], [-0.148, 4.591, 15.622], [8.545, 0.264, 21.897], [6.838, 5.872, 17.715], [6.792, 6.921, 21.4], [3.275, 4.429, 15.162], [1.643, 3.772, 16.44], [8.804, 3.548, 16.556], [4.544, 7.36, 13.745], [0.93, 2.063, 13.358], [3.355, 6.937, 19.39], [8.05, 0.876, 13.063], [8.647, 8.044, 19.08], [5.045, 4.743, 17.994], [3.484, 0.984, 14.575], [5.075, 5.967, 19.71], [3.099, 8.506, 18.106], [6.313, 0.833, 12.136], [2.884, 2.786, 14.274], [8.763, 7.427, 12.632], [3.81, 0.675, 12.544], [6.179, 2.236, 16.162], [1.338, 9.829, 17.853], [-0.178, 2.834, 14.744]]}, "run_times": ["melt and quench of 2 cells with the learned potential PET-MAD, 64 runs (162 atoms): 2,001 to 4,975 s each on 4 vCPUs (AMD EPYC, Intel Xeon).", "r²SCAN relaxation, 128 runs (162 atoms): 108 to 693 s each on 16 vCPUs (AMD EPYC, Intel Xeon).", "HSE06 single point, 4 runs (162 atoms): 415 to 692 s each on 16 vCPUs (AMD EPYC)."]}